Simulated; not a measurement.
{"formula": "LaPrO2Te", "space_group": "I4mm", "property": "effective masses", "method": {"name": "r²SCAN without spin–orbit coupling or phonons, as the bare bands' conductivity masses, averaged over each edge's carriers at 300 K", "program": "Our DFT code and BoltzTraP2 26.3.1", "known_error": "We have no test with 4f electrons in the core, and in our tests against HSE06 with spin–orbit coupling, r²SCAN's mean masses were 8% off for the electrons of 12 semiconductors and 13% off for the holes of nine, which were mostly too light."}, "notes": ["A carrier's mass is the harmonic mean over directions.", "The distance to the next band is the least at one k-point, among the states within 0.1 eV of the edge.", "Spin–orbit coupling on its heavy atoms can change the masses markedly.", "Real 4f levels, which are left out, can lie within the gap, and then take the place of a band edge.", "Coordinates of k are in the reciprocal axes of the conventional cell.", "The remaining notes are on the crystal's structure and ground state.", "Pr is calculated as trivalent, with its 4f electrons held in the core, so their moment and levels are left out. Its PAW file is pslibrary's, regenerated with an added f projector that was set by agreement with VASP.", "Pr's filled 4f level can really lie above the anions' bands, and narrow the gap greatly.", "The gap in r²SCAN is usually too narrow, unless a real 4f level lies inside it.", "With spin–orbit coupling a gap in r²SCAN is usually too narrow, so it needn't be nearer the real one than the gap without.", "The ground state's values with spin–orbit coupling are our DFT code's without it, plus the changes that VASP finds in r²SCAN, since our DFT code can't add it with our PAW files that hold 4f electrons in the core."], "caution": "The crystal's structure or ground state is in some doubt; see the notes after the results.", "structure": {"cell": {"a": 4.114, "c": 13.112}, "sites": [["La", "2a", 0, 0, 0], ["Pr", "2a", 0, 0, 0.3187], ["O", "4b", 0, 0.5, 0.4098], ["Te", "2a", 0, 0, 0.6629]], "relaxed_in": "r²SCAN", "starting_structure": "a calculated one from the Alexandria database"}, "values": {"electron_mass_mₑ": 2.7, "electron_masses_by_direction_mₑ": {"in the ab plane": 2.3, "along c": 4.2}, "electron_density_of_states_mass_mₑ": 5.4, "effective_density_of_conduction_states_at_300_K_per_cm3": 3.2e+20, "conduction_bottom_at": "near k = (0.4, 0.4, 1)", "distance_to_the_next_conduction_band_eV": 1.0, "hole_mass_mₑ": 0.56, "hole_masses_by_direction_mₑ": {"in the ab plane": 0.4, "along c": 2.5}, "hole_density_of_states_mass_mₑ": 3.0, "effective_density_of_valence_states_at_300_K_per_cm3": 1.3e+20, "valence_top_at": "near k = (0.33, 0, 0)", "distance_to_the_next_valence_band_eV": 0.29}, "ground_state": {"method": "r²SCAN", "program": "our DFT code", "energy_above_hull_meV_per_atom": 0, "magnetic_order_without_4f_moments": "none"}, "notes_on_the_results": {"notes": ["The remaining notes are on the crystal's structure and ground state.", "The ground state's band edges weren't searched for again with spin–orbit coupling, so its gap with that may be too wide."]}, "run_times": {"this_property": ["Our DFT code, r²SCAN single point with band energies, 7 runs (5 atoms, 100 k-points): from 5 s (bands at 2 k-points) to 28 s (bands at 273 k-points) on 4 vCPUs (Intel Xeon), summing to 1.9 min.", "BoltzTraP2, band interpolation and Boltzmann transport (5 atoms, 3 bands, 799 irreducible k-points): 40 s on 4 vCPUs (AMD EPYC).", "Together these used 10 vCPU-minutes."]}}